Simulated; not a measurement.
{"formula": "C10H9NO3S", "space_group": "P-1", "property": "refractive index and optical absorption", "method": {"name": "r²SCAN+rVV10 by independent particles, moved to HSE06's gap, without excitons, local fields, phonons or spin–orbit coupling", "program": "dft", "known_error": "In our tests on three crystals of molecules or rare-gas atoms the refractive index was 6 to 9% too high, partly because their relaxed cells are denser than the measured ones."}, "notes": ["Local fields, which are strong in a molecule or a molecular ion, would lower the index most along its bonds, and can halve the birefringence, though they hardly changed a carbonate's.", "The onsets rest on HSE06's gap, which is too narrow in such crystals, and leave out excitons, which lower a real edge and so take back much of that error, or reverse it. In our two tests, that gap lay 0.3 and 0.4 eV above the measured edge of absorption.", "Coordinates of k are in the reciprocal axes of the conventional cell.", "The remaining notes are on the crystal's structure and ground state.", "In a crystal of molecules, the gap in r²SCAN+rVV10 was typically 35 to 45% narrower than by G₀W₀ in our tests."], "values": {"refractive_index_at_long_wavelengths": 1.75, "electronic_permittivity": 3.07, "refractive_index_at_589_nm": 1.79, "refractive_index_at_589_nm_by_polarisation": {"at 32° from a": 1.58, "nearly perpendicular to the ab plane": 1.86, "at 9° from b": 1.93}, "birefringence_at_long_wavelengths": 0.313, "birefringence_at_589_nm": 0.352, "abbe_number": 24, "onset_of_direct_absorption_at_1_per_μm_eV": 4.56, "onset_above_band_gap_eV": 0.02, "onset_of_direct_absorption_at_10_per_μm_eV": 4.8, "direct_absorption_at_589_nm_per_μm": 0, "efficiency_of_an_ideal_solar_cell_0.5_μm_thick_by_direct_absorption_percent": 0.0}, "structure": {"cell": {"a": 6.839, "b": 7.857, "c": 10.145, "alpha": 104.25, "beta": 93.79, "gamma": 112.57}, "sites": [["C", "2i", 0.0897, 0.2825, 0.1349], ["C", "2i", 0.1893, 0.7694, 0.4074], ["C", "2i", 0.2096, 0.4668, 0.3877], ["C", "2i", 0.211, 0.9541, 0.4706], ["C", "2i", 0.2406, 0.6574, 0.4784], ["C", "2i", 0.2897, 0.3003, 0.0767], ["C", "2i", 0.2833, 0.0251, 0.6131], ["C", "2i", 0.3138, 0.7292, 0.62], ["C", "2i", 0.3322, 0.9136, 0.6864], ["C", "2i", 0.3731, 0.1713, 0.0654], ["H", "2i", 0.0364, 0.7259, 0.942], ["H", "2i", 0.027, 0.1548, 0.1707], ["H", "2i", 0.1761, 0.0421, 0.4138], ["H", "2i", 0.3015, 0.1694, 0.6673], ["H", "2i", 0.2989, 0.0439, 0.0992], ["H", "2i", 0.3651, 0.4282, 0.0438], ["H", "2i", 0.3552, 0.6433, 0.676], ["H", "2i", 0.3885, 0.9739, 0.7969], ["H", "2i", 0.5194, 0.1916, 0.0234], ["O", "2i", 0.1315, 0.409, 0.8074], ["O", "2i", 0.2344, 0.724, 0.1435], ["O", "2i", 0.2436, 0.341, 0.4208], ["N", "2i", 0.1308, 0.4498, 0.2532], ["S", "2i", 0.0939, 0.6409, 0.2321]], "relaxed_in": "r²SCAN+rVV10", "starting_structure": "a measured one from the Crystallography Open Database"}, "ground_state": {"method": "r²SCAN+rVV10", "program": "dft", "energy_above_hull_meV_per_atom": 278, "magnetic_order": "none"}, "notes_on_the_results": {"notes": ["Every transition is moved up by 0.87 eV, which makes the least direct gap 4.54 eV, as in HSE06. That is also its band gap.", "The transition across r²SCAN+rVV10's least direct gap, at the zone-boundary point k = (0, 0.5, −0.5), is weak: its Kane energy 2|p|²/m is 0.19 eV, as a mean over polarisations. The first transition at that point whose mean Kane energy is 1 eV or more lies 0.54 eV higher.", "Some polarisation reaches 1 per μm at 4.54 eV, and at 4.81 eV all of them do, a spread of 0.27 eV. The first polarisation lies at 48° from b and the last at 17° from a, 69° apart.", "Up to 12 eV, the mean ε₂, smoothed by 0.1 eV, has peaks of 3.6 at 5.3 eV, 3.8 at 5.8 eV and 1.6 at 7.8 eV.", "The remaining notes are on the crystal's structure and ground state.", "Its volume ends 8% smaller than in the measured structure from which it began. The calculation leaves out thermal and zero-point expansion."]}, "run_times": {"this_property": ["HSE06 single point with band energies (48 atoms, 18 k-points, bands at 7 k-points): 25 s on 16 vCPUs (AMD EPYC).", "r²SCAN+rVV10 single point with independent-particle optics (48 atoms, 48 k-points, 195 bands, k·p interpolation between the k-points): 53 s on 16 vCPUs (AMD EPYC).", "r²SCAN+rVV10 single point with independent-particle optics (48 atoms, 48 k-points, 1 k-point for the optics, 73 empty bands): 36 s on 16 vCPUs (AMD EPYC).", "Together these used 30 vCPU-minutes."]}}